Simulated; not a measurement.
{"formula": "La2Rh3PtSn4", "space_group": "P-4m2", "property": "orbital make-up of the electronic states", "method": {"name": "r²SCAN, with Löwdin's projections of the states", "program": "our DFT code", "known_error": "In our tests on 61 crystals, our DFT code and VASP agreed within 0.05 eV on a centre and 1 point on a share nine times in ten, but another choice of orbitals often changes a share by 10 to 60% of itself, and typically moves a centre by 0.1 eV, or by 0.3 for an early metal's d and 0.7 for a metal's p."}, "notes": ["Our DFT code projects the states on free atoms' orbitals, made orthogonal by Löwdin's method, and our own script averages over energy, so counts and shares are approximate.", "A shell's centre is the mean energy of the middle 80% of its filled states, over all its element's atoms, and its marks are the means around their 10% and 90% points. Its count includes its share of the bonds, so a formally empty shell has one too.", "Energies are from the Fermi level, and states are counted down to −12 eV, or −17 for La 5d, Sn 5s and Sn 5p. A shell may have gaps between its marks, so its centre is a mean and needn't be a level. Weight in a distant band can pull a mark far out, and the centre too.", "Densities of states are of both spins, and are converged to about 5%, except beside narrow peaks and in dips. Those at the Fermi level are averaged over about 0.1 eV, so beside a steep edge they take in its tail.", "The rest of the states lies in shells that aren't named, such as most elements' outer s, or in no orbital, as between the atoms. Most metals' empty p shells aren't projected on, so their neighbours' counts and shares take in part of that weight.", "The d shell of La is wide enough to take in part of the neighbours' states, so its weight in the filled states and at the Fermi level can be too high.", "The f shell of La is empty in the free atom, so its count is mixed in from other states, and its weight in the filled states and at the Fermi level depends much on the projection.", "These states are calculated without spin–orbit coupling, which would split Pt 5d and Sn 5p."], "structure": {"cell": {"a": 4.567, "c": 10.589}, "sites": [["La", "2g", 0, 0.5, 0.2479], ["Rh", "1a", 0, 0, 0], ["Rh", "2g", 0, 0.5, 0.6278], ["Pt", "1b", 0.5, 0.5, 0], ["Sn", "1c", 0.5, 0.5, 0.5], ["Sn", "1d", 0, 0, 0.5], ["Sn", "2g", 0, 0.5, 0.8707]], "relaxed_in": "r²SCAN", "starting_structure": "a calculated one from the Alexandria database"}, "values": {"filled_shells": {"La 5d": {"electrons_per_atom": 2.0, "centre_eV": -2.33, "lower_mark_eV": -6.8, "upper_mark_eV": -0.2}, "La 4f": {"electrons_per_atom": 0.2, "centre_eV": -1.69, "lower_mark_eV": -4.5, "upper_mark_eV": -0.2}, "Rh 4d": {"electrons_per_atom": 8.5, "centre_eV": -2.32, "lower_mark_eV": -4.0, "upper_mark_eV": -1.0}, "Pt 5d": {"electrons_per_atom": 9.0, "centre_eV": -3.53, "lower_mark_eV": -4.8, "upper_mark_eV": -1.9}, "Sn 5s": {"electrons_per_atom": 1.3, "centre_eV": -7.89, "lower_mark_eV": -9.3, "upper_mark_eV": -3.5}, "Sn 5p": {"electrons_per_atom": 2.6, "centre_eV": -3.09, "lower_mark_eV": -5.6, "upper_mark_eV": -0.5}}, "states_at_the_fermi_level_per_eV_per_atom": 0.73, "mean_states_per_eV_per_atom_in_ranges_from_the_fermi_level": {"−1.5 to 0 eV": 0.64, "−0.3 to 0 eV": 0.81, "0 to 0.3 eV": 0.63, "0 to 1.5 eV": 0.49}, "shares_at_the_fermi_level_percent": {"Rh 4d": 32, "Sn 5p": 26, "La 5d": 22, "Pt 5d": 8, "Sn 5s": 3, "La 4f": 3, "the rest": 7}, "states_at_the_fermi_level_per_eV_per_atom_of_its_element": {"La 5d": 0.82, "La 4f": 0.093, "Rh 4d": 0.77, "Pt 5d": 0.59, "Sn 5s": 0.05, "Sn 5p": 0.47}}, "ground_state": {"method": "r²SCAN", "program": "our DFT code", "energy_above_hull_meV_per_atom": 32, "magnetic_order": "none"}, "notes_on_the_results": {"notes": ["Within 1.5 eV of the Fermi level the density of states, per eV and atom and averaged over about 0.1 eV, is highest (0.86) at −0.15 eV. Within 1.5 eV of the Fermi level it is lowest (0.34) at +0.95 eV."]}, "run_times": {"this_property": ["Our DFT code, r²SCAN single point with density of states (10 atoms, 256 k-points, 1,575-point k-mesh for the density of states): 39 s on 16 vCPUs (AMD EPYC)."]}}